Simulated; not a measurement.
{"formula": "Sc2IrSi3", "space_group": "Cm", "property": "plasma frequency and Fermi velocity", "method": {"name": "r²SCAN", "program": "The DFT code and BoltzTraP2 26.3.1", "known_error": "In our tests on 28 metals, its plasma frequencies missed the measured ones by 13% in the median and were mostly too high, most of all in the magnets Fe and FeSn, at 1.7 and 2.6 times the measured."}, "notes": ["BoltzTraP2 interpolated the bands from 1507 irreducible k-points. The sums over the Fermi surface are at 300 K, without spin–orbit coupling. The plasma frequency is Drude's, unscreened. All electrons are taken to have one mean free path λ, which isn't calculated. Correlations that make electrons heavier are left out."], "values": {"plasma_frequency_eV": 3.55, "rms_fermi_velocity_1e5_m_per_s": 3.82, "resistivity_times_mean_free_path_1e-16_ohm_m2": 16.2, "lowest_plasma_frequency_eV": 2.97, "highest_plasma_frequency_eV": 4.01, "resistivity_times_mean_free_path_along_best_axis_1e-16_ohm_m2": 12.6, "resistivity_times_mean_free_path_along_worst_axis_1e-16_ohm_m2": 23.3}, "structure": {"cell": {"a": 9.58, "b": 4.123, "c": 6.468, "beta": 130.31}, "sites": [["Sc", "2a", 0, 0, 0], ["Sc", "2a", 0.1118, 0, 0.6091], ["Ir", "2a", 0.3826, 0, 0.5689], ["Si", "2a", 0.3864, 0, 0.1958], ["Si", "2a", 0.692, 0, 0.9659], ["Si", "2a", 0.7202, 0, 0.3948]], "relaxed_in": "r²SCAN", "starting_structure": "a calculated one from the Alexandria database"}, "ground_state": {"method": "r²SCAN", "program": "dft", "energy_above_hull_meV_per_atom": 80, "magnetic_order": "none"}, "notes_on_the_results": {"notes": ["The plasma frequency is 4.01 eV at 3° from the normal to the bc plane, 3.61 along b and 2.97 at 3° from c, with a root mean square of 3.55. On their own k-mesh, these sums have 0.54 states per eV and atom at the Fermi level.", "The resistivity times λ is 12.6 × 10⁻¹⁶ Ω m² at 6° from the normal to the bc plane, 15.8 along b and 23.3 at 6° from c, with a harmonic mean of 16.2."]}, "run_times": {"this_property": ["r²SCAN single point with band energies (6 atoms, 480 k-points, bands at 216 k-points): 23 s on 4 vCPUs (AMD EPYC).", "r²SCAN single point with band energies, 4 runs (6 atoms, 480 k-points): from 11 s (bands at 320 k-points) to 18 s (bands at 1,507 k-points) on 16 vCPUs (AMD EPYC), summing to 53 s.", "BoltzTraP2, band interpolation and Boltzmann transport, 3 runs (6 atoms, 4 bands): from 3 s (216 irreducible k-points) to 11 s (1,507 irreducible k-points) on 4 vCPUs (AMD EPYC), summing to 18 s.", "Together these used 17 vCPU-minutes."]}}